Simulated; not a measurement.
{"formula": "Fe4OF6", "space_group": "P4_2/nmc", "property": "phonon spectrum", "method": {"name": "harmonic phonons by finite displacements in r²SCAN+U", "program": "The DFT code for the forces and phonopy 4.13 for the interpolation, with our own scripts for the force constants and sums", "known_error": "In our tests of r²SCAN on magnetic insulators, mostly with a U, the highest optical frequency at Γ, without any longitudinal shift, was typically 1% from the measured one and at worst 35% (17 crystals), and the entropy, which lacks the spins' part, up to 22% too low (4)."}, "notes": ["The force constants are from frozen waves at 6 distinct wavevectors, on a superlattice that is at least 10 Å across.", "Its magnetic state has less symmetry than its space group, as has any distortion that comes with it, which can split modes, and where it makes two kinds of one named point, the softer is listed.", "The LO–TO splitting is from Born charges and ε∞ found by perturbation theory with PBEsol+U, on the crystal as relaxed in PBEsol+U, with a U of 3.5 eV on Fe, so the longitudinal modes and the highest frequency are less sure than the rest.", "The optical frequencies at Γ are without the shift of the longitudinal modes.", "The sums over the modes are given whether or not the crystal survives to each temperature, and leave out anharmonicity, thermal expansion and the spins' part.", "An instability between the calculated wavevectors could be missed, as could a weak one to a uniform strain.", "The Debye temperature is that of a Debye spectrum with the same mean frequency, and can lie far from the usual one, which rests on the sound waves.", "The dispersion's lines are in the reciprocal axes of the conventional cell, and run from Γ up to the wave that doubles the primitive cell. A point with * is interpolated, which is least sure for the lowest branches, and can make a real mode imaginary. At ζ = 0 the longitudinal modes have their shift for that direction. The moments make some equivalent directions unlike. Each line is only one of those, and its indices don't say which.", "The remaining notes are on the crystal's structure and ground state.", "In our tests on five chlorides and bromides, the gap in r²SCAN with a U was up to 1.5 eV too narrow. We have tested no fluoride, whose gap may be several eV too narrow.", "r²SCAN+U can choose the wrong magnetic order, or give one to a crystal that really has none."], "caution": "The crystal's structure or ground state is in some doubt; see the notes after the results.", "structure": {"origin_choice": 2, "cell": {"a": 6.985, "c": 5.1}, "sites": [["Fe", "8g", 0.25, 0.0012, 0.0493], ["O", "2a", 0.75, 0.25, 0.75], ["F", "4d", 0.25, 0.25, 0.309], ["F", "8f", 0.5434, 0.4566, 0.25]], "relaxed_in": "r²SCAN+U (U = 2.5 eV on Fe)", "starting_structure": "a calculated one from the Materials Project"}, "values": {"has_imaginary_modes": false, "highest_frequency_cm-1": 541, "optical_frequencies_at_gamma_cm-1": [81, 100, 104, 105, 118, 120, 126, 136, 139, 139, 146, 146, 146, 150, 153, 156, 156, 161, 175, 176, 184, 187, 189, 192, 204, 211, 214, 218, 219, 238, 244, 246, 247, 250, 251, 264, 272, 281, 282, 285, 287, 306, 306, 320, 330, 336, 354, 354, 363, 392, 392, 426, 443, 445, 445, 448, 450, 461, 468, 480, 486, 498, 504], "highest_longitudinal_frequency_at_gamma_cm-1": 540, "frequencies_at_zone_boundary_cm-1": {"M": [48, 53, 77, 79, 88, 88, 89, 89, 131, 135, 135, 136, 145, 145, 151, 153, 153, 155, 172, 184, 185, 186, 186, 187, 188, 189, 192, 194, 204, 205, 223, 223, 246, 246, 246, 248, 248, 250, 266, 266, 275, 275, 281, 282, 311, 313, 322, 323, 369, 372, 381, 381, 386, 387, 428, 429, 437, 437, 446, 448, 476, 477, 477, 483, 536, 541], "Z": [60, 60, 89, 89, 107, 107, 113, 113, 118, 118, 129, 129, 151, 151, 154, 154, 164, 164, 182, 182, 194, 194, 195, 195, 200, 200, 204, 204, 204, 204, 220, 220, 229, 229, 267, 267, 269, 269, 274, 274, 281, 281, 298, 298, 319, 319, 326, 326, 339, 339, 350, 350, 376, 376, 435, 435, 441, 441, 446, 446, 484, 484, 493, 493, 499, 499], "X": [67, 67, 69, 69, 86, 86, 109, 109, 125, 125, 139, 139, 141, 141, 142, 142, 146, 146, 176, 176, 178, 178, 183, 183, 189, 189, 209, 209, 225, 225, 227, 227, 230, 230, 241, 241, 243, 243, 275, 275, 278, 278, 295, 295, 305, 305, 318, 318, 369, 369, 370, 370, 396, 396, 428, 428, 444, 444, 447, 447, 468, 468, 492, 492, 529, 529], "A": [75, 75, 104, 104, 114, 114, 116, 116, 131, 131, 132, 132, 153, 153, 155, 155, 162, 162, 170, 170, 173, 173, 191, 191, 195, 195, 213, 213, 214, 214, 223, 223, 228, 228, 261, 261, 262, 262, 270, 270, 286, 286, 295, 295, 348, 348, 349, 349, 350, 350, 375, 375, 381, 381, 382, 382, 392, 392, 457, 457, 490, 490, 498, 498, 503, 503], "R": [91, 91, 99, 99, 103, 103, 118, 118, 120, 120, 133, 133, 138, 138, 165, 165, 167, 167, 182, 182, 188, 188, 193, 193, 198, 198, 210, 210, 212, 212, 218, 218, 230, 230, 256, 256, 268, 268, 277, 277, 281, 281, 303, 303, 306, 306, 323, 323, 357, 357, 361, 361, 386, 386, 391, 391, 441, 441, 461, 461, 478, 478, 487, 487, 507, 507]}, "dispersion_cm-1": {"(ζ, 0, 0)": {"ζ = 0": [0, 0, 0, 81, 100, 105, 118, 120, 124, 126, 136, 139, 139, 146, 146, 146, 150, 153, 156, 158, 164, 175, 176, 184, 187, 189, 191, 204, 211, 214, 218, 219, 241, 246, 247, 248, 251, 264, 272, 281, 282, 285, 287, 306, 306, 320, 330, 336, 354, 355, 363, 365, 392, 392, 426, 443, 445, 445, 449, 458, 461, 468, 483, 498, 504, 536], "ζ = 1/4*": [32, 38, 70, 81, 90, 100, 103, 115, 118, 125, 135, 136, 137, 145, 147, 149, 150, 154, 160, 170, 177, 177, 179, 187, 189, 190, 192, 209, 214, 215, 224, 227, 234, 238, 239, 249, 251, 256, 268, 269, 279, 294, 296, 300, 301, 314, 317, 330, 360, 363, 367, 369, 392, 396, 426, 436, 444, 446, 447, 453, 466, 467, 486, 498, 514, 535], "ζ = 1/2": [67, 67, 69, 69, 86, 86, 109, 109, 125, 125, 139, 139, 141, 141, 142, 142, 146, 146, 176, 176, 178, 178, 183, 183, 189, 189, 209, 209, 225, 225, 227, 227, 230, 230, 241, 241, 243, 243, 275, 275, 278, 278, 295, 295, 305, 305, 318, 318, 369, 369, 370, 370, 396, 396, 428, 428, 444, 444, 447, 447, 468, 468, 492, 492, 529, 529]}, "(ζ, ζ, 0)": {"ζ = 0": [0, 0, 0, 81, 100, 104, 118, 120, 125, 126, 136, 139, 139, 146, 146, 147, 150, 153, 156, 161, 163, 175, 176, 184, 187, 189, 191, 204, 211, 214, 218, 219, 244, 245, 247, 250, 251, 264, 272, 281, 282, 285, 287, 306, 306, 320, 330, 336, 354, 355, 363, 363, 392, 392, 426, 443, 445, 445, 450, 458, 461, 468, 486, 498, 504, 531], "ζ = 1/4*": [36, 41, 78, 89, 91, 102, 103, 106, 111, 130, 132, 134, 136, 145, 148, 148, 152, 156, 167, 168, 173, 178, 182, 188, 193, 197, 201, 201, 211, 215, 219, 225, 234, 237, 245, 250, 251, 259, 265, 270, 270, 282, 296, 301, 306, 308, 313, 329, 359, 370, 371, 377, 392, 395, 426, 432, 441, 446, 447, 451, 469, 469, 485, 491, 526, 535], "ζ = 1/2": [48, 53, 77, 79, 88, 88, 89, 89, 131, 135, 135, 136, 145, 145, 151, 153, 153, 155, 172, 184, 185, 186, 186, 187, 188, 189, 192, 194, 204, 205, 223, 223, 246, 246, 246, 248, 248, 250, 266, 266, 275, 275, 281, 282, 311, 313, 322, 323, 369, 372, 381, 381, 386, 387, 428, 429, 437, 437, 446, 448, 476, 477, 477, 483, 536, 541]}, "(0, 0, ζ)": {"ζ = 0": [0, 0, 0, 81, 100, 104, 105, 118, 120, 126, 136, 139, 139, 146, 146, 146, 150, 155, 156, 156, 161, 175, 176, 184, 187, 189, 191, 211, 214, 218, 219, 219, 238, 244, 246, 247, 250, 251, 264, 272, 282, 285, 287, 306, 306, 320, 325, 330, 336, 354, 355, 363, 392, 426, 443, 445, 445, 448, 450, 461, 462, 480, 486, 498, 504, 513], "ζ = 1/4*": [40, 41, 102, 103, 104, 106, 106, 117, 118, 122, 126, 137, 139, 144, 145, 149, 149, 162, 164, 168, 180, 180, 181, 187, 190, 191, 192, 203, 206, 220, 235, 244, 245, 250, 250, 254, 254, 258, 262, 265, 266, 286, 286, 307, 308, 315, 320, 325, 343, 344, 351, 356, 392, 411, 431, 442, 443, 447, 448, 452, 478, 482, 487, 493, 499, 510], "ζ = 1/2": [60, 60, 89, 89, 107, 107, 113, 113, 118, 118, 129, 129, 151, 151, 154, 154, 164, 164, 182, 182, 194, 194, 195, 195, 200, 200, 204, 204, 204, 204, 220, 220, 229, 229, 267, 267, 269, 269, 274, 274, 281, 281, 298, 298, 319, 319, 326, 326, 339, 339, 350, 350, 376, 376, 435, 435, 441, 441, 446, 446, 484, 484, 493, 493, 499, 499]}}, "density_of_states": {"bin_width_cm-1": 40, "percent_of_modes": [0, 3, 9, 13, 14, 12, 10, 9, 5, 7, 5, 7, 6, 1]}, "mean_frequency_cm-1": 260, "mean_frequency_by_element_cm-1": {"Fe": 195, "O": 426, "F": 276}, "debye_temperature_of_the_mean_frequency_K": 499, "widest_gap_cm-1": 0, "zero_point_energy_meV_per_atom": 48.4, "vibrational_free_energy_meV_per_atom": {"50 K": 48, "100 K": 46, "200 K": 34, "298 K": 14, "600 K": -90, "1000 K": -286}, "vibrational_entropy_J_per_K_mol_atoms": {"50 K": 1.5, "100 K": 6.2, "200 K": 16.3, "298 K": 24.4, "600 K": 40.4, "1000 K": 52.9}, "isochoric_heat_capacity_J_per_K_mol_atoms": {"50 K": 3.6, "100 K": 10.6, "200 K": 18.5, "298 K": 21.5, "600 K": 24.0, "1000 K": 24.6}, "isochoric_specific_heat_at_298_K_J_per_g_K": 0.669, "mean_on_site_force_constant_N_per_m": {"Fe": 155, "O": 185, "F": 100}, "rms_displacement_along_one_axis_at_298_K_Å": {"Fe": 0.087, "O": 0.084, "F": 0.107}, "rms_displacement_along_one_axis_at_0_K_Å": {"Fe": 0.044, "O": 0.055, "F": 0.064}, "rms_displacement_by_axis_at_298_K_Å": {"Fe": {"c": 0.081, "perpendicular to c": 0.09}, "O": {"c": 0.085, "perpendicular to c": 0.084}, "F": {"c": 0.101, "perpendicular to c": 0.11}}}, "ground_state": {"method": "r²SCAN+U", "program": "dft", "energy_above_hull_meV_per_atom": 64, "magnetic_order": "antiferromagnetic"}, "notes_on_the_results": {"notes": ["The zone's boundary is listed only where a wave doubles the cell. The softest mode there has 67% of its kinetic energy on Fe and 33% on F, and moves the atoms mostly perpendicular to c. F moves furthest.", "The spectrum has no gap wider than 6 cm⁻¹.", "The forces are those of its calculated antiferromagnetic order at 0 K.", "The remaining notes are on the crystal's structure and ground state.", "Started from a learned potential's guess instead, DFT relaxes the crystal into another form, with space group P4_2/nmc and 11.76 Å³ per atom, which is 23 meV per atom lower, and which the energy above the hull doesn't count.", "The lowest calculated mixture of competing phases rests on the fitted energy of Fe, with which that metal's compounds are usually off by 0.1 eV for each of its atoms, and seldom by over 0.3. Alloys and other metal-rich compounds of Fe are left out in r²SCAN+U, and one of them might lower the mixture."]}, "run_times": {"this_property": ["r²SCAN+U single point, 83 runs (spin-polarised): from 19 s (22 atoms, 128 k-points) to 6.2 min (44 atoms, 4×4×4 k-mesh) on 16 vCPUs, summing to 3.8 h.", "PBEsol+U single point, 4 runs (22 atoms, spin-polarised): from 18 s (24 k-points, light settings) to 42 s (48 k-points) on 4 vCPUs (Intel Xeon), summing to 1.9 min.", "PBEsol+U single point (22 atoms, 160 k-points, spin-polarised): 25 s on 16 vCPUs (Intel Xeon).", "PBEsol+U search for the lowest filling of the orbitals, 2 runs (22 atoms, 3×3×3 k-mesh, spin-polarised, light settings): 53 s to 2.0 min each on 4 vCPUs (Intel Xeon).", "PBEsol+U relaxation (22 atoms, 48 k-points, spin-polarised, 5 steps): 19 s on 16 vCPUs (Intel Xeon).", "PBEsol+U single point with band energies, 3 runs (22 atoms, 160 k-points, spin-polarised): from 24 s (bands at 68 k-points) to 46 s (bands at 17 k-points) on 16 vCPUs, summing to 1.9 min.", "PBEsol+U DFPT permittivity and Born charges with their ground state (22 atoms, 64 k-points, 64-point k-mesh for the field's response in a reduced basis, spin-polarised): 6.1 min on 16 vCPUs (Intel Xeon).", "phonopy, phonon spectrum and thermal properties from given force constants (22 atoms): 5 s on 4 vCPUs (AMD EPYC).", "phonopy, phonon density of states from given force constants (22 atoms): 3 s on 4 vCPUs (AMD EPYC).", "phonopy, phonon dispersion from given force constants (22 atoms): 2 s on 4 vCPUs (AMD EPYC).", "Together these used 63 vCPU-hours."]}}